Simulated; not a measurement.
{"material": "amorphous Hf₂Y₂O₇ on Ga₂AsSb", "family": "amorphous insulators on silicon, germanium and other cubic channels", "design": {"channel": "Ga2AsSb", "host": "Y", "guest": "Hf", "share": 0.5, "nitrogen": 0}, "what": "one periodic stack of amorphous Hf₂Y₂O₇ and Ga₂AsSb(001), with two interfaces", "formula": "Ga48Hf24Y24As20O96Sb20", "method": "A stack is periodic, with two abrupt interfaces on Ga₂AsSb(001), and has no native oxide, interlayer, hydrogen or fixed charge. Both of the channel's faces end in Ga. The insulator has just enough extra anions to take the electrons of the faces' cut bonds. The channel is an unstrained, ordered cell of eight atoms, and not a random alloy. The insulator was melted and quenched between the faces by the learned potential PET-MAD, with every mass set to 25 u, under restraints that keep the channel whole, its back bonds free of anions, the anions apart and the film unpolarised. Then r²SCAN relaxed it for up to about eight steps at one k-point, with the channel's inner planes held, and lined up the two sides by the potentials at their atoms. The insulator's edges are medians over 6 cells of the glass alone, which PET-MAD quenched and r²SCAN relaxed. They are from PBE0 with 1/ε∞ of exact exchange, in one snapshot of PET-MAD's zero-point and 300 K vibrations. The channel's edges are HSE06's at r²SCAN's lattice, with the valence edge raised as spin–orbit coupling raises r²SCAN's. The code is our DFT code, but for the channel's lattice and spin–orbit shift and the glass's ε∞, which are VASP's.", "check_against_measurements": {"summary": "This method failed its check, against internal photoemission from one group on 12 channels and photoemission from seven groups on silicon. Between channels, a change in the insulator's conduction edge over the channel's valence edge was 0.68 eV off (root mean square), where 0.5 was allowed and predicting no change gives 0.70. A change of insulator was 0.69 eV off for electrons, against 0.64, and 0.87 for holes, against 0.92. Without silica, both were about twice as far off as predicting no change. Against internal photoemission, the conduction edges of insulators other than silica lay 0.5 eV too low on silicon, on average, and 0.5 eV too high on germanium. Barriers for holes were 0.7 eV too high on average, and Al₂O₃'s and HfO₂'s on silicon 0.9 to 2.3 eV too high. Nine of the alloy channels weren't compared, SiGe among them. The channel's gap, which the barrier for electrons subtracts, is unchecked, as are the density, the permittivity and the bonds.", "properties": {}}, "caveats": ["The potential feels no long-range field, and it sets where the ions near the interface end up, and so the interface's dipole. Melting eight pairs again in r²SCAN moved their mean barriers by up to 0.7 eV, and the standard errors leave that out.", "A stack has a gap if r²SCAN gives it over 0.3 eV at its one k-point. The others are averaged in, and the mean is unsound if they are the majority.", "By our own rule, a cell is partly crystallised if its cations' strongest Bragg peak is over half a perfect crystal's. Glassy ones have 0.15 to 0.4 of it, and some lie between.", "The hybrid's gaps of these glasses can miss those of real films by about 2 eV either way. Silica's is 9.9 eV against a measured 8.9 (Afanas'ev and Stesmans, 2000)."], "this_stack": {"electron_barrier_ev": 2.519, "hole_barrier_ev": 3.26, "r2scan_gap_at_one_k_point_ev": 1.1}, "mean_of_all_stacks": {"electron_barrier_ev": 2.508, "hole_barrier_ev": 3.271, "percent_with_a_gap": 100.0}, "partly_crystallised": false, "strongest_bragg_peak_of_the_cations": 0.305, "mean_atom_of_the_channel_faces": {"bonds_to_insulator_anions": 2.062, "bonds_to_insulator_cations": 0.062, "bonds_along_the_face": 0.0, "share_with_under_four_bonds": 0.0}, "largest_force_left_ev_angstrom": 0.061, "quench_ps": 13.8, "structure_from_learned_potential": {"lattice_angstrom": [[11.814, 0.0, 0.0], [0.0, 11.814, 0.0], [0.0, 0.0, 31.202]], "sites_fractional": [["Ga", 0.0005, 0.9594, 0.4667], ["Ga", 0.256, 0.2839, 0.4705], ["Ga", 0.993, 0.4593, 0.4858], ["Ga", 0.277, 0.7707, 0.4716], ["Ga", 0.4962, 0.9653, 0.4698], ["Ga", 0.7773, 0.2592, 0.4755], ["Ga", 0.5036, 0.4475, 0.4868], ["Ga", 0.7648, 0.7847, 0.4775], ["As", 0.1192, 0.3815, 0.4252], ["Sb", 0.3751, 0.1242, 0.4297], ["As", 0.1338, 0.8605, 0.4218], ["Sb", 0.3858, 0.6108, 0.4279], ["As", 0.6303, 0.3663, 0.4299], ["Sb", 0.8878, 0.1207, 0.4259], ["As", 0.6298, 0.8687, 0.4223], ["Sb", 0.8808, 0.6208, 0.438], ["Ga", 0.0118, 0.2516, 0.378], ["Ga", 0.2412, 0.0018, 0.3788], ["Ga", 0.0052, 0.7395, 0.3798], ["Ga", 0.2425, 0.508, 0.3792], ["Ga", 0.5096, 0.2481, 0.3803], ["Ga", 0.7425, 0.0034, 0.3787], ["Ga", 0.5049, 0.7428, 0.3787], ["Ga", 0.7433, 0.5036, 0.3831], ["As", 0.125, 0.125, 0.3313], ["Sb", 0.375, 0.375, 0.3313], ["As", 0.125, 0.625, 0.3313], ["Sb", 0.375, 0.875, 0.3313], ["As", 0.625, 0.125, 0.3313], ["Sb", 0.875, 0.375, 0.3313], ["As", 0.625, 0.625, 0.3313], ["Sb", 0.875, 0.875, 0.3313], ["Ga", 0.0087, 0.0, 0.284], ["Ga", 0.2413, 0.25, 0.284], ["Ga", 0.0087, 0.5, 0.284], ["Ga", 0.2413, 0.75, 0.284], ["Ga", 0.5087, 0.0, 0.284], ["Ga", 0.7413, 0.25, 0.284], ["Ga", 0.5087, 0.5, 0.284], ["Ga", 0.7413, 0.75, 0.284], ["As", 0.125, 0.375, 0.2366], ["Sb", 0.375, 0.125, 0.2366], ["As", 0.125, 0.875, 0.2366], ["Sb", 0.375, 0.625, 0.2366], ["As", 0.625, 0.375, 0.2366], ["Sb", 0.875, 0.125, 0.2366], ["As", 0.625, 0.875, 0.2366], ["Sb", 0.875, 0.625, 0.2366], ["Ga", 0.0087, 0.25, 0.1893], ["Ga", 0.2413, 0.0, 0.1893], ["Ga", 0.0087, 0.75, 0.1893], ["Ga", 0.2413, 0.5, 0.1893], ["Ga", 0.5087, 0.25, 0.1893], ["Ga", 0.7413, 0.0, 0.1893], ["Ga", 0.5087, 0.75, 0.1893], ["Ga", 0.7413, 0.5, 0.1893], ["As", 0.125, 0.125, 0.142], ["Sb", 0.375, 0.375, 0.142], ["As", 0.125, 0.625, 0.142], ["Sb", 0.375, 0.875, 0.142], ["As", 0.625, 0.125, 0.142], ["Sb", 0.875, 0.375, 0.142], ["As", 0.625, 0.625, 0.142], ["Sb", 0.875, 0.875, 0.142], ["Ga", 0.0146, 0.9941, 0.0962], ["Ga", 0.2418, 0.2557, 0.0917], ["Ga", 0.0092, 0.5039, 0.0942], ["Ga", 0.2462, 0.7441, 0.0938], ["Ga", 0.5036, 0.0078, 0.0918], ["Ga", 0.7457, 0.2434, 0.0979], ["Ga", 0.5045, 0.5049, 0.0942], ["Ga", 0.7369, 0.7554, 0.0919], ["As", 0.1312, 0.394, 0.0429], ["Sb", 0.3779, 0.1401, 0.0415], ["As", 0.1279, 0.8715, 0.0483], ["Sb", 0.3741, 0.6261, 0.0404], ["As", 0.6308, 0.3733, 0.0561], ["Sb", 0.8858, 0.1247, 0.0515], ["As", 0.6193, 0.8839, 0.0412], ["Sb", 0.8741, 0.6261, 0.0463], ["Ga", 0.9907, 0.2835, 0.006], ["Ga", 0.2469, 0.9933, 0.0027], ["Ga", 0.0211, 0.7371, 0.0013], ["Ga", 0.2264, 0.5258, 0.9859], ["Ga", 0.5442, 0.256, 0.0015], ["Ga", 0.7363, 0.0268, 0.0011], ["Ga", 0.467, 0.7912, 0.9952], ["Ga", 0.7603, 0.4682, 0.0075], ["O", 0.6673, 0.1664, 0.9769], ["O", 0.7136, 0.1764, 0.7958], ["Hf", 0.3526, 0.3156, 0.9163], ["O", 0.1265, 0.6357, 0.6232], ["O", 0.9216, 0.3495, 0.5979], ["O", 0.7808, 0.3669, 0.9097], ["Hf", 0.8413, 0.1386, 0.8352], ["O", 0.7064, 0.4715, 0.8379], ["O", 0.0313, 0.4369, 0.8839], ["Hf", 0.5914, 0.7954, 0.8917], ["O", 0.5622, 0.6168, 0.7833], ["O", 0.8553, 0.9301, 0.5931], ["Y", 0.7554, 0.7301, 0.6041], ["O", 0.5831, 0.0157, 0.5157], ["O", 0.746, 0.807, 0.9175], ["O", 0.8909, 0.3052, 0.8241], ["O", 0.3683, 0.0946, 0.5481], ["Y", 0.7825, 0.3356, 0.764], ["O", 0.1833, 0.2862, 0.7192], ["O", 0.7197, 0.3129, 0.6968], ["O", 0.9114, 0.4743, 0.6801], ["Y", 0.5976, 0.4673, 0.7009], ["O", 0.1175, 0.6362, 0.9685], ["O", 0.4556, 0.5301, 0.6615], ["O", 0.4516, 0.7637, 0.8501], ["Hf", 0.874, 0.902, 0.9099], ["O", 0.0979, 0.8661, 0.6535], ["Hf", 0.1364, 0.1689, 0.9155], ["O", 0.8311, 0.0273, 0.9512], ["Y", 0.0527, 0.1376, 0.7368], ["O", 0.9751, 0.7992, 0.9497], ["O", 0.219, 0.2873, 0.8709], ["O", 0.1875, 0.0319, 0.9488], ["O", 0.002, 0.6214, 0.7282], ["O", 0.1947, 0.0487, 0.7009], ["Y", 0.7615, 0.9936, 0.5381], ["Y", 0.346, 0.9506, 0.9133], ["O", 0.5742, 0.3746, 0.5359], ["Hf", 0.6105, 0.2162, 0.655], ["Y", 0.2689, 0.5167, 0.6437], ["O", 0.104, 0.4658, 0.7866], ["O", 0.9848, 0.8496, 0.7944], ["Y", 0.3106, 0.8819, 0.7182], ["O", 0.9036, 0.6951, 0.6507], ["O", 0.8333, 0.961, 0.8478], ["O", 0.6146, 0.106, 0.7051], ["O", 0.643, 0.9056, 0.7748], ["O", 0.6712, 0.7545, 0.8338], ["Hf", 0.1152, 0.7128, 0.6868], ["Y", 0.5054, 0.7517, 0.5413], ["Y", 0.477, 0.7178, 0.6526], ["O", 0.4317, 0.9651, 0.6706], ["O", 0.2283, 0.2656, 0.9542], ["O", 0.5375, 0.1273, 0.6052], ["O", 0.2277, 0.7183, 0.5245], ["O", 0.2904, 0.4106, 0.5856], ["O", 0.3341, 0.4893, 0.8441], ["Y", 0.9682, 0.5367, 0.6151], ["Hf", 0.8233, 0.9002, 0.7768], ["O", 0.1674, 0.7765, 0.7424], ["O", 0.3785, 0.8999, 0.7858], ["O", 0.0919, 0.1381, 0.5905], ["Y", 0.2338, 0.7733, 0.5941], ["O", 0.3521, 0.6263, 0.5915], ["O", 0.3572, 0.3866, 0.4933], ["Y", 0.5105, 0.4613, 0.8211], ["Hf", 0.1037, 0.7272, 0.9086], ["O", 0.8644, 0.3751, 0.5007], ["O", 0.8084, 0.7321, 0.7583], ["O", 0.4883, 0.7431, 0.9393], ["O", 0.993, 0.2163, 0.9494], ["Y", 0.3652, 0.6338, 0.8914], ["O", 0.8962, 0.5907, 0.8296], ["O", 0.8482, 0.3435, 0.9897], ["O", 0.2875, 0.1352, 0.6359], ["O", 0.2304, 0.9609, 0.5926], ["O", 0.3682, 0.1192, 0.7483], ["O", 0.8651, 0.9051, 0.4903], ["Y", 0.7653, 0.3859, 0.5628], ["Y", 0.5034, 0.4909, 0.59], ["Y", 0.6063, 0.9275, 0.7049], ["Y", 0.5561, 0.1383, 0.8812], ["O", 0.7663, 0.1417, 0.6371], ["O", 0.515, 0.3288, 0.8742], ["Hf", 0.4021, 0.0154, 0.6093], ["O", 0.6907, 0.8806, 0.6465], ["O", 0.2269, 0.0061, 0.8601], ["O", 0.9525, 0.2965, 0.7301], ["Y", 0.5309, 0.1858, 0.5381], ["O", 0.3689, 0.9089, 0.9821], ["O", 0.4012, 0.856, 0.4927], ["O", 0.4637, 0.2726, 0.6876], ["O", 0.9784, 0.0938, 0.6692], ["O", 0.1587, 0.0563, 0.786], ["Hf", 0.3233, 0.0453, 0.8065], ["O", 0.1047, 0.399, 0.6489], ["O", 0.4855, 0.7862, 0.724], ["O", 0.5361, 0.953, 0.8947], ["O", 0.7584, 0.5146, 0.749], ["O", 0.0044, 0.1089, 0.8706], ["Y", 0.2734, 0.5347, 0.532], ["O", 0.4725, 0.5723, 0.5227], ["Hf", 0.8339, 0.6243, 0.7039], ["O", 0.1469, 0.6272, 0.8579], ["O", 0.082, 0.4745, 0.5352], ["O", 0.2903, 0.7448, 0.6668], ["Hf", 0.1291, 0.0302, 0.6418], ["O", 0.8124, 0.561, 0.5786], ["Y", 0.0537, 0.6762, 0.7915], ["O", 0.1922, 0.5525, 0.7048], ["Hf", 0.7372, 0.619, 0.8032], ["O", 0.5703, 0.3677, 0.7648], ["Hf", 0.8164, 0.2152, 0.9431], ["O", 0.679, 0.6284, 0.6769], ["O", 0.1793, 0.2379, 0.5194], ["Hf", 0.5232, 0.7857, 0.7905], ["O", 0.4678, 0.1214, 0.8223], ["O", 0.731, 0.1931, 0.5286], ["Hf", 0.1955, 0.0813, 0.5437], ["Hf", 0.3105, 0.194, 0.6957], ["O", 0.6754, 0.5213, 0.9641], ["O", 0.8161, 0.9477, 0.7158], ["Hf", 0.0745, 0.4368, 0.7173], ["O", 0.6943, 0.7987, 0.5324], ["Hf", 0.1665, 0.447, 0.8452], ["O", 0.2984, 0.4876, 0.9351], ["O", 0.9323, 0.0623, 0.7858], ["O", 0.0974, 0.9897, 0.5097], ["O", 0.5054, 0.3444, 0.9546], ["Y", 0.1172, 0.3237, 0.5813], ["Y", 0.8865, 0.2818, 0.6617], ["Hf", 0.6168, 0.4389, 0.9151], ["O", 0.5827, 0.663, 0.5968], ["O", 0.0305, 0.8568, 0.8768], ["Hf", 0.8771, 0.4379, 0.8616], ["O", 0.5395, 0.5637, 0.8859], ["O", 0.7459, 0.159, 0.8884], ["O", 0.2541, 0.7814, 0.9137], ["O", 0.6299, 0.3694, 0.6219], ["Y", 0.544, 0.1863, 0.7611], ["Hf", 0.8308, 0.9908, 0.651], ["O", 0.3929, 0.1463, 0.9131], ["O", 0.4281, 0.8489, 0.5941], ["Hf", 0.056, 0.9812, 0.8301]]}, "structure_after_r2scan": {"lattice_angstrom": [[11.814, 0.0, 0.0], [0.0, 11.814, 0.0], [0.0, 0.0, 31.202]], "sites_fractional": [["Ga", 0.9992, 0.9578, 0.4657], ["Ga", 0.2537, 0.2832, 0.4701], ["Ga", 0.9895, 0.4577, 0.4844], ["Ga", 0.2739, 0.7726, 0.4723], ["Ga", 0.4926, 0.9706, 0.4717], ["Ga", 0.7721, 0.2575, 0.4734], ["Ga", 0.4946, 0.4531, 0.4833], ["Ga", 0.7623, 0.7853, 0.4767], ["As", 0.1173, 0.3807, 0.4244], ["Sb", 0.3726, 0.1244, 0.4299], ["As", 0.1324, 0.858, 0.421], ["Sb", 0.3852, 0.6144, 0.4275], ["As", 0.6277, 0.3653, 0.4283], ["Sb", 0.8874, 0.1197, 0.4258], ["As", 0.627, 0.8722, 0.423], ["Sb", 0.8783, 0.6209, 0.4376], ["Ga", 0.0108, 0.2504, 0.3776], ["Ga", 0.2402, 0.0009, 0.3789], ["Ga", 0.0035, 0.7375, 0.3794], ["Ga", 0.242, 0.5065, 0.3792], ["Ga", 0.5088, 0.2465, 0.3798], ["Ga", 0.742, 0.0031, 0.3787], ["Ga", 0.5067, 0.7448, 0.3784], ["Ga", 0.7421, 0.5018, 0.3828], ["As", 0.125, 0.125, 0.3313], ["Sb", 0.375, 0.375, 0.3313], ["As", 0.125, 0.625, 0.3313], ["Sb", 0.375, 0.875, 0.3313], ["As", 0.625, 0.125, 0.3313], ["Sb", 0.875, 0.375, 0.3313], ["As", 0.625, 0.625, 0.3313], ["Sb", 0.875, 0.875, 0.3313], ["Ga", 0.0087, 0.0, 0.284], ["Ga", 0.2413, 0.25, 0.284], ["Ga", 0.0087, 0.5, 0.284], ["Ga", 0.2413, 0.75, 0.284], ["Ga", 0.5087, 0.0, 0.284], ["Ga", 0.7413, 0.25, 0.284], ["Ga", 0.5087, 0.5, 0.284], ["Ga", 0.7413, 0.75, 0.284], ["As", 0.125, 0.375, 0.2366], ["Sb", 0.375, 0.125, 0.2366], ["As", 0.125, 0.875, 0.2366], ["Sb", 0.375, 0.625, 0.2366], ["As", 0.625, 0.375, 0.2366], ["Sb", 0.875, 0.125, 0.2366], ["As", 0.625, 0.875, 0.2366], ["Sb", 0.875, 0.625, 0.2366], ["Ga", 0.0087, 0.25, 0.1893], ["Ga", 0.2413, 0.0, 0.1893], ["Ga", 0.0087, 0.75, 0.1893], ["Ga", 0.2413, 0.5, 0.1893], ["Ga", 0.5087, 0.25, 0.1893], ["Ga", 0.7413, 0.0, 0.1893], ["Ga", 0.5087, 0.75, 0.1893], ["Ga", 0.7413, 0.5, 0.1893], ["As", 0.125, 0.125, 0.142], ["Sb", 0.375, 0.375, 0.142], ["As", 0.125, 0.625, 0.142], ["Sb", 0.375, 0.875, 0.142], ["As", 0.625, 0.125, 0.142], ["Sb", 0.875, 0.375, 0.142], ["As", 0.625, 0.625, 0.142], ["Sb", 0.875, 0.875, 0.142], ["Ga", 0.0141, 0.9939, 0.0964], ["Ga", 0.2411, 0.2559, 0.0918], ["Ga", 0.0083, 0.5039, 0.0941], ["Ga", 0.2455, 0.7436, 0.0938], ["Ga", 0.5026, 0.0079, 0.0921], ["Ga", 0.7456, 0.2437, 0.0979], ["Ga", 0.5043, 0.505, 0.0941], ["Ga", 0.7362, 0.7547, 0.0921], ["As", 0.1275, 0.391, 0.0421], ["Sb", 0.3758, 0.139, 0.0416], ["As", 0.1241, 0.8686, 0.0484], ["Sb", 0.3712, 0.6233, 0.0402], ["As", 0.6296, 0.3729, 0.0556], ["Sb", 0.8841, 0.1226, 0.0512], ["As", 0.6156, 0.8815, 0.0413], ["Sb", 0.8701, 0.6228, 0.046], ["Ga", 0.9888, 0.2775, 0.0043], ["Ga", 0.243, 0.9916, 0.0038], ["Ga", 0.017, 0.7341, 0.0017], ["Ga", 0.2212, 0.5225, 0.9866], ["Ga", 0.541, 0.2546, 0.0017], ["Ga", 0.7325, 0.0242, 0.0025], ["Ga", 0.4613, 0.7894, 0.9952], ["Ga", 0.759, 0.465, 0.006], ["O", 0.663, 0.1629, 0.9781], ["O", 0.6994, 0.1674, 0.7965], ["Hf", 0.3448, 0.3106, 0.9172], ["O", 0.1201, 0.6268, 0.6221], ["O", 0.9126, 0.3448, 0.5964], ["O", 0.7739, 0.357, 0.9091], ["Hf", 0.8294, 0.1345, 0.8356], ["O", 0.6936, 0.4759, 0.8431], ["O", 0.0212, 0.4254, 0.8828], ["Hf", 0.5803, 0.7876, 0.8908], ["O", 0.5551, 0.6055, 0.7781], ["O", 0.8406, 0.9237, 0.5939], ["Y", 0.7503, 0.7301, 0.6036], ["O", 0.5795, 0.02, 0.5176], ["O", 0.7367, 0.7978, 0.9151], ["O", 0.8735, 0.3015, 0.8223], ["O", 0.3673, 0.0967, 0.55], ["Y", 0.7683, 0.3223, 0.7612], ["O", 0.1676, 0.2757, 0.7196], ["O", 0.7, 0.3255, 0.6928], ["O", 0.9036, 0.467, 0.6788], ["Y", 0.579, 0.484, 0.7116], ["O", 0.1145, 0.635, 0.9685], ["O", 0.4528, 0.5246, 0.6611], ["O", 0.4432, 0.7518, 0.8483], ["Hf", 0.8642, 0.8945, 0.9105], ["O", 0.0932, 0.8577, 0.6513], ["Hf", 0.1315, 0.1592, 0.9134], ["O", 0.8223, 0.0188, 0.9515], ["Y", 0.0378, 0.1251, 0.7354], ["O", 0.9661, 0.7934, 0.9501], ["O", 0.216, 0.2838, 0.87], ["O", 0.1817, 0.0269, 0.9498], ["O", 0.9929, 0.6109, 0.7286], ["O", 0.1823, 0.0395, 0.6999], ["Y", 0.7576, 0.9932, 0.5368], ["Y", 0.3383, 0.9485, 0.9145], ["O", 0.5697, 0.3791, 0.53], ["Hf", 0.5943, 0.2175, 0.6573], ["Y", 0.265, 0.5094, 0.6437], ["O", 0.0967, 0.4564, 0.7862], ["O", 0.9724, 0.8424, 0.7944], ["Y", 0.296, 0.8734, 0.7182], ["O", 0.9007, 0.6899, 0.6519], ["O", 0.8267, 0.955, 0.8477], ["O", 0.6009, 0.1072, 0.7084], ["O", 0.6295, 0.8997, 0.7745], ["O", 0.6596, 0.7467, 0.8318], ["Hf", 0.1027, 0.7032, 0.6853], ["Y", 0.5008, 0.751, 0.5409], ["Y", 0.4683, 0.715, 0.6513], ["O", 0.4168, 0.961, 0.672], ["O", 0.2179, 0.2592, 0.9529], ["O", 0.5317, 0.1123, 0.6097], ["O", 0.2249, 0.7166, 0.5247], ["O", 0.2812, 0.4063, 0.585], ["O", 0.3233, 0.4903, 0.8433], ["Y", 0.9609, 0.5297, 0.6135], ["Hf", 0.8114, 0.8936, 0.7775], ["O", 0.1529, 0.7681, 0.7413], ["O", 0.3655, 0.8914, 0.7862], ["O", 0.0858, 0.1321, 0.5883], ["Y", 0.2264, 0.7682, 0.5944], ["O", 0.3478, 0.6219, 0.5929], ["O", 0.3473, 0.3938, 0.4915], ["Y", 0.4989, 0.4599, 0.8235], ["Hf", 0.0951, 0.7246, 0.9089], ["O", 0.861, 0.3732, 0.498], ["O", 0.7995, 0.7255, 0.7577], ["O", 0.4776, 0.7411, 0.9388], ["O", 0.9875, 0.2064, 0.9484], ["Y", 0.3539, 0.6299, 0.8926], ["O", 0.8883, 0.5836, 0.8288], ["O", 0.8468, 0.3405, 0.9884], ["O", 0.2759, 0.1295, 0.636], ["O", 0.224, 0.9558, 0.5912], ["O", 0.352, 0.115, 0.7504], ["O", 0.8649, 0.9031, 0.4907], ["Y", 0.7597, 0.3829, 0.5587], ["Y", 0.5024, 0.4897, 0.5884], ["Y", 0.5916, 0.928, 0.7053], ["Y", 0.5479, 0.1331, 0.8817], ["O", 0.7525, 0.1357, 0.6411], ["O", 0.5052, 0.3242, 0.8735], ["Hf", 0.3935, 0.0104, 0.6099], ["O", 0.679, 0.8723, 0.6487], ["O", 0.2121, 0.016, 0.8626], ["O", 0.9357, 0.2841, 0.7277], ["Y", 0.535, 0.1914, 0.5456], ["O", 0.364, 0.9071, 0.9823], ["O", 0.3994, 0.8565, 0.4929], ["O", 0.4449, 0.2678, 0.6877], ["O", 0.9683, 0.0847, 0.6672], ["O", 0.145, 0.0388, 0.7846], ["Hf", 0.3086, 0.0366, 0.8071], ["O", 0.0964, 0.3898, 0.6485], ["O", 0.474, 0.7806, 0.7233], ["O", 0.5274, 0.946, 0.8934], ["O", 0.7547, 0.5051, 0.7509], ["O", 0.9927, 0.1094, 0.8689], ["Y", 0.2662, 0.5323, 0.5326], ["O", 0.464, 0.5734, 0.5232], ["Hf", 0.827, 0.6152, 0.7037], ["O", 0.1333, 0.6206, 0.8589], ["O", 0.0743, 0.4713, 0.5351], ["O", 0.2806, 0.7357, 0.6672], ["Hf", 0.1199, 0.0235, 0.6398], ["O", 0.804, 0.5584, 0.5788], ["Y", 0.0442, 0.6699, 0.7912], ["O", 0.1809, 0.5435, 0.7037], ["Hf", 0.7317, 0.6124, 0.8034], ["O", 0.5619, 0.3606, 0.768], ["Hf", 0.8112, 0.2092, 0.9437], ["O", 0.6716, 0.6229, 0.6788], ["O", 0.1753, 0.2354, 0.5184], ["Hf", 0.5127, 0.7774, 0.789], ["O", 0.4524, 0.111, 0.8244], ["O", 0.7295, 0.1933, 0.5276], ["Hf", 0.1952, 0.0787, 0.5425], ["Hf", 0.2959, 0.1851, 0.6965], ["O", 0.6746, 0.5179, 0.9622], ["O", 0.8057, 0.945, 0.7168], ["Hf", 0.0639, 0.4273, 0.7156], ["O", 0.6897, 0.7969, 0.5315], ["Hf", 0.1577, 0.4413, 0.8449], ["O", 0.2915, 0.4819, 0.9355], ["O", 0.9188, 0.0565, 0.7856], ["O", 0.1033, 0.9859, 0.5068], ["O", 0.5013, 0.3401, 0.9542], ["Y", 0.11, 0.3183, 0.58], ["Y", 0.8728, 0.2774, 0.6596], ["Hf", 0.6116, 0.4354, 0.9143], ["O", 0.5787, 0.6612, 0.5965], ["O", 0.0215, 0.8537, 0.8771], ["Hf", 0.8673, 0.4311, 0.8613], ["O", 0.5263, 0.5598, 0.8876], ["O", 0.7379, 0.1507, 0.8892], ["O", 0.2451, 0.781, 0.9115], ["O", 0.6145, 0.3362, 0.6087], ["Y", 0.5272, 0.1805, 0.7648], ["Hf", 0.818, 0.9857, 0.6521], ["O", 0.3881, 0.1416, 0.9153], ["O", 0.421, 0.8439, 0.5948], ["Hf", 0.0398, 0.9766, 0.8302]]}, "definitions": "The barrier for holes is the channel's valence edge less the insulator's, and that for electrons is the insulator's conduction edge less the channel's. By our own rule, the glass's valence edge passes over one filled level for every 20 anions, which in oxides usually puts it 0.2 to 0.7 eV under the highest, and with nitrogen can put it further. Its conduction edge passes over up to as many empty levels that are spread over fewer than ten atoms.", "run_times": ["r²SCAN and HSE06 on the channel's crystal in our DFT code (8 atoms): 91 s on 16 vCPUs (AMD EPYC).", "melt, quench and vibrations of the glass with PET-MAD, 6 runs (99 atoms): 831 to 927 s each on 4 vCPUs (Intel Xeon).", "r²SCAN relaxation of the glass in our DFT code, 6 runs (99 atoms): 112 to 301 s each on 16 vCPUs (AMD EPYC, Intel Xeon).", "levels of the glass in our DFT code, once with HSE06 and twice with dielectric-dependent PBE0, 6 runs (99 atoms): 342 to 863 s each on 16 vCPUs (AMD EPYC, Intel Xeon).", "melt and quench of the insulator on the channel with PET-MAD, 10 runs (232 atoms): 831 to 1,155 s each on 16 vCPUs (Intel Xeon).", "r²SCAN relaxation of the stack in our DFT code, 10 runs (232 atoms): 315 to 903 s each on 16 vCPUs (AMD EPYC, Intel Xeon)."]}